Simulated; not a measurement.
{"formula": "IrTe2", "space_group": "Pa-3", "property": "Mössbauer parameters", "of": {"nucleus": "193Ir"}, "method": {"name": "r²SCAN", "program": "dft", "known_error": "These runs use's own PAW data, which differ from the ground state's."}, "notes": ["Spin–orbit coupling is left out, which can move the gradients at and beside Ir and Te. In our tests it moved some heavy elements' by next to nothing, and Bi's in Bi₂Se₃ by over half."], "caution": "The crystal's structure or ground state is in some doubt; see the notes after the results.", "values": {"sites": {"Ir": {"isomer_shift_mm_per_s": -1.16, "quadrupole_splitting_mm_per_s": -0.53, "Vzz_1e21_V_per_m2": -3.45, "asymmetry": 0, "Vzz_axis": "along ⟨111⟩"}}}, "structure": {"cell": {"a": 6.502}, "sites": [["Ir", "4a", 0, 0, 0], ["Te", "8c", 0.3663, 0.3663, 0.3663]], "relaxed_in": "r²SCAN", "starting_structure": "a calculated one from the Materials Project"}, "ground_state": {"method": "r²SCAN", "program": "dft", "energy_above_hull_meV_per_atom": 98, "magnetic_order": "none"}, "notes_on_the_results": {"notes": ["The parameters are for atoms at rest. Velocities are for the γ ray of 73 keV. The splitting has the sign of eQVzz, for the ground level's tabulated quadrupole moment Q of +751 mb (Stone, IAEA, INDC(NDS)-0833, 2021).", "At Ir, a coarser mesh of k-points changes the quadrupole splitting by 0.03 mm/s.", "By Löwdin's projections in the DFT code, Ir's d orbitals hold 8.19 electrons, and dxy + dx²−y² − (dxz + dyz)/2 − dz² is −0.11, with z along the axis of Vzz. These counts move charge from anions to cations, so they compare only between sites with like neighbours, and to about 0.03 electron. A positive imbalance makes Vzz more positive, but uneven p orbitals, which aren't counted, often outweigh it.", "The isomer shift is against Ir metal, from the density at the nucleus by a straight line that is fitted to the measured shifts of 7 sites. So few sites make the known error itself unsure, and five of them are complex ions, which we calculated in salts of our own choice.", "The remaining notes are on the crystal's structure and ground state.", "The crystal lies 98 meV per atom above another structure of this formula, one from the Materials Project in space group Pnma.", "Another structure of this formula, a measured one (COD 9009106) in space group P-3m1, lies 61 meV per atom below the crystal."]}, "run_times": {"this_property": ["r²SCAN single point with electric field gradients (12 atoms, 686 k-points): 33 s on 4 vCPUs (Intel Xeon).", "r²SCAN single point with electric field gradients on a coarser k-mesh as a check (12 atoms, 432 k-points): 47 s on 4 vCPUs (Intel Xeon).", "r²SCAN single point (12 atoms, 432 k-points): 21 s on 4 vCPUs (AMD EPYC).", "Together these used 6.7 vCPU-minutes."]}}